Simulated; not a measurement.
{"series": "The ions of TiCl₂₋ₙ(OMe)ₙ, in the gas", "what_changes": "the number of Cl ligands that OMe replaces, n", "about": "These values are gathered from the members' own records, and the series may have further members that aren't given here. A pair of members is compared in the methods that have both. The methods disagree on it if two put it in opposite orders, each by more than any stated margin, and it's otherwise too close to tell if one is within that margin. Signs are counted likewise. A percentage is null where the mean size is within the margin. Agreement between methods doesn't show that they're right.", "quantities": [{"quantity": "the vertical ionisation energy, in eV", "methods_and_checks": ["Single points in PySCF, in a triple-zeta basis with diffuse functions (quadruple zeta for CCSD(T)), on ωB97X-D3(BJ) structures, with a shared spin–orbit shift and, unless the value is vertical, zero-point energy. A member may never have been made. The check that follows covers only the members that are marked as within it. On 24 measured vertical ionisation energies of transition metals' compounds (d⁰ and d¹⁰ halides and oxides, metallocenes and two carbonyls), ωB97M-V is off by a mean of 0.22 eV (2.3%), which passes the limit of 5% that was set beforehand, as do its trends."], "members": [{"member": "TiCl(OMe)", "ωB97M-V": 7.4, "PBE0-D3(BJ)": 7.4, "r²SCAN-D4": 7.34, "B2GP-PLYP-D3(BJ)": 7.36, "CCSD(T)": 7.41}, {"member": "Ti(OMe)2", "ωB97M-V": 6.52, "PBE0-D3(BJ)": 6.55, "r²SCAN-D4": 6.54, "B2GP-PLYP-D3(BJ)": 6.5, "CCSD(T)": 6.58}], "agreement": {"margin": 0.05, "all methods": {"on_each_member's_sign": {"agree": 2, "disagree": 0}, "on_each_pair's_order": {"agree": 1, "disagree": 0}}, "PBE0-D3(BJ) against ωB97M-V": {"on_each_member's_sign": {"agree": 2, "disagree": 0}, "on_each_pair's_order": {"agree": 1, "disagree": 0}, "mean_difference": 0.015, "mean_absolute_difference_as_percent_of_the_mean_size": 0.2, "mean_absolute_difference_in_changes_between_members_as_percent_of_their_mean_size": 3.4}, "r²SCAN-D4 against ωB97M-V": {"on_each_member's_sign": {"agree": 2, "disagree": 0}, "on_each_pair's_order": {"agree": 1, "disagree": 0}, "mean_difference": -0.02, "mean_absolute_difference_as_percent_of_the_mean_size": 0.6, "mean_absolute_difference_in_changes_between_members_as_percent_of_their_mean_size": 9.1}, "B2GP-PLYP-D3(BJ) against ωB97M-V": {"on_each_member's_sign": {"agree": 2, "disagree": 0}, "on_each_pair's_order": {"agree": 1, "disagree": 0}, "mean_difference": -0.03, "mean_absolute_difference_as_percent_of_the_mean_size": 0.4, "mean_absolute_difference_in_changes_between_members_as_percent_of_their_mean_size": 2.3}, "CCSD(T) against ωB97M-V": {"on_each_member's_sign": {"agree": 2, "disagree": 0}, "on_each_pair's_order": {"agree": 1, "disagree": 0}, "mean_difference": 0.035, "mean_absolute_difference_as_percent_of_the_mean_size": 0.5, "mean_absolute_difference_in_changes_between_members_as_percent_of_their_mean_size": 5.7}}}, {"quantity": "the adiabatic ionisation energy, in eV", "methods_and_checks": ["Single points in PySCF, in a triple-zeta basis with diffuse functions (quadruple zeta for CCSD(T)), on ωB97X-D3(BJ) structures, with a shared spin–orbit shift and, unless the value is vertical, zero-point energy. A member may never have been made. Each ion has the lowest form that any start reached. Other isomers weren't searched for, and may lie lower. The check that follows covers only the members that are marked as within it. On 23 measured adiabatic ionisation energies of transition metals' compounds (small oxides, carbonyls, Cp compounds and three monofluorides), ωB97M-V is off by a mean of 0.22 eV (2.9%), which passes the limit of 5% that was set beforehand, as do its trends."], "members": [{"member": "TiCl(OMe)", "ωB97M-V": 7.15, "PBE0-D3(BJ)": 7.13, "r²SCAN-D4": 7.06, "B2GP-PLYP-D3(BJ)": 7.12, "CCSD(T)": 7.17}, {"member": "Ti(OMe)2", "ωB97M-V": 6.35, "PBE0-D3(BJ)": 6.38, "r²SCAN-D4": 6.33, "B2GP-PLYP-D3(BJ)": 6.34, "CCSD(T)": 6.37}], "agreement": {"margin": 0.05, "all methods": {"on_each_member's_sign": {"agree": 2, "disagree": 0}, "on_each_pair's_order": {"agree": 1, "disagree": 0}}, "PBE0-D3(BJ) against ωB97M-V": {"on_each_member's_sign": {"agree": 2, "disagree": 0}, "on_each_pair's_order": {"agree": 1, "disagree": 0}, "mean_difference": 0.005, "mean_absolute_difference_as_percent_of_the_mean_size": 0.4, "mean_absolute_difference_in_changes_between_members_as_percent_of_their_mean_size": 6.3}, "r²SCAN-D4 against ωB97M-V": {"on_each_member's_sign": {"agree": 2, "disagree": 0}, "on_each_pair's_order": {"agree": 1, "disagree": 0}, "mean_difference": -0.055, "mean_absolute_difference_as_percent_of_the_mean_size": 0.8, "mean_absolute_difference_in_changes_between_members_as_percent_of_their_mean_size": 8.8}, "B2GP-PLYP-D3(BJ) against ωB97M-V": {"on_each_member's_sign": {"agree": 2, "disagree": 0}, "on_each_pair's_order": {"agree": 1, "disagree": 0}, "mean_difference": -0.02, "mean_absolute_difference_as_percent_of_the_mean_size": 0.3, "mean_absolute_difference_in_changes_between_members_as_percent_of_their_mean_size": 2.5}, "CCSD(T) against ωB97M-V": {"on_each_member's_sign": {"agree": 2, "disagree": 0}, "on_each_pair's_order": {"agree": 1, "disagree": 0}, "mean_difference": 0.02, "mean_absolute_difference_as_percent_of_the_mean_size": 0.3, "mean_absolute_difference_in_changes_between_members_as_percent_of_their_mean_size": 0.0}}}, {"quantity": "the adiabatic electron affinity, in eV", "methods_and_checks": ["Single points in PySCF, in a triple-zeta basis with diffuse functions (quadruple zeta for CCSD(T)), on ωB97X-D3(BJ) structures, with a shared spin–orbit shift and, unless the value is vertical, zero-point energy. A member may never have been made. Each ion has the lowest form that any start reached. Other isomers weren't searched for, and may lie lower. The check that follows covers only the members that are marked as within it. On 36 measured adiabatic electron affinities of transition metals' compounds (mostly oxides and carbonyls, with only two halides), ωB97M-V is off by a mean of 0.20 eV (9.8%), which passes the limit of 12% that was set beforehand, as do its trends."], "members": [{"member": "TiCl(OMe)", "note": "In the reference determinant of B2GP-PLYP-D3(BJ), TiCl(OMe)⁻ is a mixture of spins (⟨S²⟩ is 0.99, against 0.75 for a pure doublet), which makes B2GP-PLYP-D3(BJ) less sure.", "ωB97M-V": 0.95, "PBE0-D3(BJ)": 0.7, "r²SCAN-D4": 0.69, "B2GP-PLYP-D3(BJ)": 0.75, "CCSD(T)": 0.92}, {"member": "Ti(OMe)2", "note": "In the reference determinant of B2GP-PLYP-D3(BJ), Ti(OMe)2⁻ is a mixture of spins (⟨S²⟩ is 1.08, against 0.75 for a pure doublet), which makes B2GP-PLYP-D3(BJ) less sure.", "ωB97M-V": 0.58, "PBE0-D3(BJ)": 0.39, "r²SCAN-D4": 0.34, "B2GP-PLYP-D3(BJ)": 0.39, "CCSD(T)": 0.57}], "agreement": {"margin": 0.05, "all methods": {"on_each_member's_sign": {"agree": 2, "disagree": 0}, "on_each_pair's_order": {"agree": 1, "disagree": 0}}, "PBE0-D3(BJ) against ωB97M-V": {"on_each_member's_sign": {"agree": 2, "disagree": 0}, "on_each_pair's_order": {"agree": 1, "disagree": 0}, "mean_difference": -0.22, "mean_absolute_difference_as_percent_of_the_mean_size": 28.8, "mean_absolute_difference_in_changes_between_members_as_percent_of_their_mean_size": 16.2}, "r²SCAN-D4 against ωB97M-V": {"on_each_member's_sign": {"agree": 2, "disagree": 0}, "on_each_pair's_order": {"agree": 1, "disagree": 0}, "mean_difference": -0.25, "mean_absolute_difference_as_percent_of_the_mean_size": 32.7, "mean_absolute_difference_in_changes_between_members_as_percent_of_their_mean_size": 5.4}, "B2GP-PLYP-D3(BJ) against ωB97M-V": {"on_each_member's_sign": {"agree": 2, "disagree": 0}, "on_each_pair's_order": {"agree": 1, "disagree": 0}, "mean_difference": -0.195, "mean_absolute_difference_as_percent_of_the_mean_size": 25.5, "mean_absolute_difference_in_changes_between_members_as_percent_of_their_mean_size": 2.7}, "CCSD(T) against ωB97M-V": {"on_each_member's_sign": {"agree": 2, "disagree": 0}, "on_each_pair's_order": {"agree": 1, "disagree": 0}, "mean_difference": -0.02, "mean_absolute_difference_as_percent_of_the_mean_size": 2.6, "mean_absolute_difference_in_changes_between_members_as_percent_of_their_mean_size": 5.4}}}, {"quantity": "the peak of the total cross section for ionisation by electrons, in Å²", "methods_and_checks": ["The binary-encounter-Bethe (BEB) model, on PySCF's Hartree–Fock orbitals with its threshold moved to DFT's ionisation energy, or on G₀W₀'s levels from ωB97X-D3(BJ). Both have core potentials beyond Ne. On 1 measured peak cross section of a transition metal's compound, BEB on Hartree–Fock's levels is off by 0.30 Å² (2.0%), but that is too few to judge."], "members": [{"member": "TiCl(OMe)", "BEB on Hartree–Fock's levels": 11.1, "BEB on G₀W₀'s levels": 12.5}, {"member": "Ti(OMe)2", "BEB on Hartree–Fock's levels": 12.5, "BEB on G₀W₀'s levels": 14.5}], "agreement": {"BEB on G₀W₀'s levels against BEB on Hartree–Fock's levels": {"on_each_member's_sign": {"agree": 2, "disagree": 0}, "on_each_pair's_order": {"agree": 1, "disagree": 0}, "mean_difference": 1.7, "mean_absolute_difference_as_percent_of_the_mean_size": 14.4, "mean_absolute_difference_in_changes_between_members_as_percent_of_their_mean_size": 42.9}}}, {"quantity": "the mean static electronic polarisability, in Å³", "methods_and_checks": ["ωB97M-V without its VV10 term, in PySCF, with all electrons in x2c-TZVPPall and diffuse functions. The polarisability is the electronic part alone, from the dipole in small static fields. The check that follows covers only the members that are marked as within it. On 16 measured polarisabilities (of hydrides, halides, three metallocenes and OsO4), ωB97M-V is off by a mean of 0.31 Å³ (3.6%), which passes the limit of 6% that was set beforehand, as do its trends."], "members": [{"member": "TiCl(OMe)", "ωB97M-V": 11.2}, {"member": "Ti(OMe)2", "ωB97M-V": 13.1}]}]}